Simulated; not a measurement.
{"title": "SF₆ breaking its S–F bond, on bare NiO(100)", "sort": "an etchant's dissociation", "process": "chemical etching, by neutral molecules or atoms in a vacuum, with no ions, light or solvent", "equation": "the surface + SF₆(g) → 2 F (each on 1 Ni) + SF₄ (on 1 Ni), where S97–F101 is stretched by over a fifth, where the SF₄ is held only through its F, with no bond from its S to the surface", "notation": "A star marks an atom that is bound to the rest of the solid, a dot a dangling bond, and (g) one molecule or atom in the gas.", "surface": "bare NiO(100).", "molecules": ["SF₆, sulfur hexafluoride"], "series": [{"series": "A molecule breaks one of its bonds on a bare surface (the surface: bare NiO(100))", "what_changes": "the etchant", "here": "SF₆"}, {"series": "A molecule breaks one of its bonds on a bare surface (the etchant: SF₆)", "what_changes": "the surface and its site", "here": "bare NiO(100)"}], "method": {"slab": "The slab was cut from the bulk crystal, with 3 planes, of which the lowest is held. Its (111) planes of Ni have opposed moments, and the lattice is cubic, at that state's relaxed volume. Its back is bare and relaxed. For this record DFT relaxed all but the 32 held atoms of the slab's 96 (Ni₄₈O₄₈), in a periodic cell of 11.74 by 11.74 Å at 90° (1.38 nm²) that is 22.5 Å high.", "dft": "Plane-wave PAW DFT, with a cutoff of 570 eV (around which the plane waves fade out), the Γ point alone, Gaussian smearing of 0.01 eV and a dipole correction. Each gas is one molecule in a box, at the same cutoff. Structures were converged on r²SCAN+rVV10's own forces, to 0.03 eV/Å unless a doubt says otherwise, by our optimiser, in which a learned potential only chooses the next point. Each energy is then a single point with a search for lower electronic states, magnetic ones included. The values in HSE06-D3(BJ), rev-vdW-DF2 and RPBE are such single points on r²SCAN+rVV10's structures, and not those methods' own minima or saddles. RPBE has no dispersion term, so can put a state that dispersion binds, as it does a large adsorbed molecule, far too high.", "search": "Paths were searched with the potential PET-MAD (PET-MAD-S 1.6, learned from r²SCAN without spin), with D3(BJ) added. From 1 choice of reacting atoms it relaxed 155 poses with the bonds half made, tried to climb from 6 of them to saddles, and drove the bonds from 16 other starts, and found 15 paths, repeats included. 3 of the lowest paths were then tried in DFT. The record gives one that runs downhill from the gas if there is one, and otherwise the lowest, preferring those without side reactions. Each saddle has a negative curvature in DFT, and was followed down on both sides. A lower path, or another reaction altogether, may exist. Any barrier between the gas and the path's start wasn't searched for in DFT. Beside those counts, a second search from 23 new starts, with another learned potential, offered DFT two further paths. The lowest product was sought from poses of the whole gas, and then by 649 relaxations in another learned potential, with the fragments set down at random sites or as in like cases' products. DFT relaxed 5 of the forms that those searches gave. The times that are listed leave out those searches' runs on the potentials.", "zero_point_terms": "They are harmonic, from the vibrations of 17 atoms at and around the reacting bonds, with all the others held.", "warnings": "The optimiser's points go through the program's interface for dynamics, which can warn of a trajectory's energy whenever the search jumps to an unrelated structure. A real change of electronic state at a given structure shows against its single point, and is then listed as a doubt."}, "known_errors": ["This sort of step hasn't been checked against measurements. Where 17 saddles from the same search were set against experiments, mostly for small molecules on silicon and metals, r²SCAN+rVV10's energy from the gas was off by 0.38 eV on average (70% of their mean size), and too low in 16.", "In a random 44 steps with a whole barrier, a harder search from another seed moved that by a mean 0.04 eV (3%), and lowered no highest saddle by over 0.05 eV, but in two it found only a barrier 0.3 or 0.5 eV (5 or 48%) higher. Of eight with a partial or stray path, it lowered one by 1.05 eV (75% of those barriers' mean). Of 11 with no barrier, it gave a saddle in one. ", "Energies are electronic ones, extrapolated to no smearing, with no zero-point, thermal or entropy terms and no spin–orbit coupling. They hold for this slab and coverage, and the slab's size wasn't varied for this case.", "The usual search tries only some starts, at nearby pairs of sites, so for a dissociation it can miss a much easier route, such as an attack from another side or by a farther atom."], "doubts": ["No Hubbard U is applied to Ni.", "Some of these results are doubtful; see the notes after them."], "reacting_bonds": {"mechanism_searched": "One S–F bond parts. The halves were drawn towards open atoms of the surface, but are free to end anywhere, or to part further.", "site_and_mechanism": "with F drawn to Ni and S to O", "bonds_to_break": ["F98–S97"], "pairs_that_the_search_drew_together": ["Ni65–F98", "O81–S97"]}, "outcome": "One saddle was found on the path. The lowest product found with no other bond of the gas parted, no halogen in an anion's site and no new bond between anions is F (on 1 Ni) + SF₅ (on 1 O). DFT also met a lower product, in which F98 has taken O81's site, for a reaction energy of -1.61 eV in r²SCAN+rVV10.", "values": [{"quantity": "barrier", "definition": "The energy of the saddle less that of intermediate 1.", "eV": {"r²SCAN+rVV10": 0.55, "HSE06-D3(BJ)": 1.54, "rev-vdW-DF2": -0.06, "RPBE": 0.17}, "agreement": "The slab's 3 methods with dispersion disagree on the sign, and span 1.60 eV, or 291% of r²SCAN+rVV10's value.", "zero_point_term_to_add_eV": {"r²SCAN+rVV10": -0.15}}, {"quantity": "saddle's energy from the gas", "definition": "The energy of the saddle less that of the reactants apart. It's negative where the saddle lies below the gas's level.", "eV": {"r²SCAN+rVV10": 0.19, "HSE06-D3(BJ)": 1.26, "rev-vdW-DF2": -0.27, "RPBE": 0.45}, "agreement": "The slab's 3 methods with dispersion disagree on the sign, and span 1.53 eV, or 805% of r²SCAN+rVV10's value. RPBE, without dispersion, has the same sign as r²SCAN+rVV10.", "zero_point_term_to_add_eV": {"r²SCAN+rVV10": -0.14}}, {"quantity": "reverse barrier", "definition": "The energy of the saddle less that of the path's end.", "eV": {"r²SCAN+rVV10": 1.22, "HSE06-D3(BJ)": 0.23, "rev-vdW-DF2": 1.98, "RPBE": 1.74}, "agreement": "The slab's 3 methods with dispersion span 1.75 eV, or 143% of r²SCAN+rVV10's value.", "zero_point_term_to_add_eV": {"r²SCAN+rVV10": 0.01}}, {"quantity": "largest rise", "definition": "Each method's own largest rise from one state to a later one, between the reactants and the products, among the states that it calculated. In r²SCAN+rVV10 it's from intermediate 1 to the saddle.", "eV": {"r²SCAN+rVV10": 0.55, "HSE06-D3(BJ)": 1.54, "rev-vdW-DF2": 0.0, "RPBE": 0.45}, "agreement": "The slab's 3 methods with dispersion span 1.54 eV, or 280% of r²SCAN+rVV10's value.", "zero_point_term_to_add_eV": {"r²SCAN+rVV10": -0.15}}, {"quantity": "adsorption energy", "definition": "The energy of intermediate 1 less that of the reactants apart. It's negative where the gas binds, before it reacts. Only places near the reacting sites were searched.", "eV": {"r²SCAN+rVV10": -0.36, "HSE06-D3(BJ)": -0.28, "rev-vdW-DF2": -0.21, "RPBE": 0.28}, "agreement": "The slab's 3 methods with dispersion agree on the sign, and span 0.15 eV, or 42% of r²SCAN+rVV10's value. RPBE, without dispersion, has the opposite sign to r²SCAN+rVV10.", "zero_point_term_to_add_eV": {"r²SCAN+rVV10": 0.01}}, {"quantity": "reaction energy", "definition": "The energy of the path's end less that of the reactants apart. It's negative where the step releases energy. The product is the minimum in which this path ends, and may not be the lowest.", "eV": {"r²SCAN+rVV10": -1.03, "HSE06-D3(BJ)": 1.03, "rev-vdW-DF2": -2.24, "RPBE": -1.29}, "agreement": "The slab's 3 methods with dispersion disagree on the sign, and span 3.27 eV, or 317% of r²SCAN+rVV10's value. RPBE, without dispersion, has the same sign as r²SCAN+rVV10.", "zero_point_term_to_add_eV": {"r²SCAN+rVV10": -0.15}}, {"quantity": "reaction energy to the lowest product found, with no further reaction", "definition": "The energy of the same bond's splitting, to the lowest product of a separate search over sites and conformers, which a learned potential proposed and DFT relaxed. No path to that product was calculated. This case's series take this value. In it S97 is bonded to O94, F103, F100, F99, F102 and F101; F98 is bonded to Ni71. The lowest product also has Ni46–O94 parted, which its energy includes. The path's own product is lower, but has reacted further.", "eV": {"r²SCAN+rVV10": -0.39, "HSE06-D3(BJ)": -0.14, "rev-vdW-DF2": -0.37, "RPBE": 0.6}, "agreement": "The slab's 3 methods with dispersion agree on the sign, and span 0.25 eV, or 64% of r²SCAN+rVV10's value. RPBE, without dispersion, has the opposite sign to r²SCAN+rVV10."}], "rate_constants": {"about": "log₁₀ of rates in s⁻¹ over one saddle at one site, by harmonic transition-state theory. Each takes its method's energies, and r²SCAN+rVV10's quantum vibrations of the atoms that the zero-point terms cover, with those under 50 cm⁻¹ raised to that. The spread is that of the methods with dispersion. It isn't the whole error, since tunnelling, other paths, anharmonic motion and the other atoms' entropy are left out. None is given where a barrier is too low for the theory, or from a molecule that the method binds by under 3kT. They haven't been checked against measurements, and aren't rates of growth or etching.", "tables": [{"of": "From the gas over the saddle. It's for a free site and an ideal gas at 1 Torr, and holds while adsorbed molecules mostly desorb again. None is given where they would mostly fill the site.", "rates": [{"celsius": 25, "log10_per_second": {"r²SCAN+rVV10": 1.1, "HSE06-D3(BJ)": -16.9, "rev-vdW-DF2": null, "RPBE": -3.2}}, {"celsius": 250, "log10_per_second": {"r²SCAN+rVV10": 2.4, "HSE06-D3(BJ)": -7.9, "rev-vdW-DF2": null, "RPBE": -0.1}}, {"celsius": 600, "log10_per_second": {"r²SCAN+rVV10": 3.3, "HSE06-D3(BJ)": -2.8, "rev-vdW-DF2": null, "RPBE": 1.9}}]}, {"of": "From intermediate 1 over the saddle. The molecule can desorb instead, so this doesn't rank gases by how readily they react.", "rates": [{"celsius": 25, "log10_per_second": {"r²SCAN+rVV10": 6.1, "HSE06-D3(BJ)": -10.6, "rev-vdW-DF2": null, "RPBE": null}}, {"celsius": 250, "log10_per_second": {"r²SCAN+rVV10": 9.5, "HSE06-D3(BJ)": 0.0, "rev-vdW-DF2": null, "RPBE": null}}, {"celsius": 600, "log10_per_second": {"r²SCAN+rVV10": 11.4, "HSE06-D3(BJ)": 5.7, "rev-vdW-DF2": null, "RPBE": null}}]}, {"of": "Backwards from the path's end over the saddle.", "rates": [{"celsius": 25, "log10_per_second": {"r²SCAN+rVV10": -8.5, "HSE06-D3(BJ)": 8.2, "rev-vdW-DF2": -21.4, "RPBE": -17.4}, "spread_in_decades": 29.6}, {"celsius": 250, "log10_per_second": {"r²SCAN+rVV10": 0.3, "HSE06-D3(BJ)": 9.9, "rev-vdW-DF2": -7.0, "RPBE": -4.7}, "spread_in_decades": 16.9}, {"celsius": 600, "log10_per_second": {"r²SCAN+rVV10": 5.0, "HSE06-D3(BJ)": 10.8, "rev-vdW-DF2": 0.6, "RPBE": 2.0}, "spread_in_decades": 10.2}]}]}, "notes": ["Where two minima follow each other on the path, the saddle between them wasn't located. They can differ in conformation or in bonding.", "HSE06-D3(BJ)'s values are less sure, since the program warned of the surface before the step, intermediate 1, the saddle and the path's end (dispersion reference change, gap may close).", "D3's coefficients for Ni switch near these structures, by a step of about 0.07 eV for each such atom, so HSE06-D3(BJ)'s values, and any that build on them, are less sure.", "rev-vdW-DF2's values are less sure, since the program warned of the saddle (changed order).", "RPBE's values are less sure, since the program warned of the saddle (changed order)."], "states": {"about": "All of these are r²SCAN+rVV10's, unless a key names another method. An atom's number is its place in the cell, and a bonded neighbour is any atom within about 1.3 times the sum of the covalent radii, which at a saddle can be a mere contact. Energies count from the surface before the step, with any arriving gas far away. An imaginary wavenumber is from DFT's curvature along a direction that the optimiser's model gave, so its size is a lower limit. Atoms' moments are Hirshfeld's. A slab's gap and edges are those of the whole thin slab at its k-points, surface states and underside included, so they aren't the material's own. Where a molecule has no bound empty level, its LUMO is a state of its box. The dipole is the whole cell's, and is positive where its positive end is on top.", "in_order": [{"state": "the surface before the step", "is": "a minimum", "bonded_neighbours_Å": {"Ni65": "O49 2.04, O93 2.07, O96 2.07, O84 2.08, O81 2.08", "O81": "Ni33 2.06, Ni73 2.07, Ni74 2.07, Ni66 2.08, Ni65 2.08"}, "bader_charges_e": {"Ni65": 1.25, "O81": -1.25}, "moments_muB": {"cell": 0.0, "Ni1": 1.6, "Ni2": 1.6, "Ni3": 1.6, "Ni4": 1.6}, "gap_eV": {"r²SCAN+rVV10": 1.88, "HSE06-D3(BJ)": 3.6}, "band_edges_from_the_vacuum_eV": {"r²SCAN+rVV10": {"highest_filled": -4.78, "lowest_empty": -2.9}, "HSE06-D3(BJ)": {"highest_filled": -5.6, "lowest_empty": -2.0}}, "dipole_e_Å": 0.0}, {"state": "the arriving gas", "is": "a molecule of SF₆", "lengths_Å": {"F98–S97": 1.57}, "bonded_neighbours_Å": {"S97": "F99 1.57, F103 1.57, F101 1.57, F102 1.57, F98 1.57, F100 1.57", "F98": "S97 1.57"}, "bader_charges_e": {"S97": 4.15, "F98": -0.69}, "homo_lumo_gap_eV": {"r²SCAN+rVV10": 8.23, "HSE06-D3(BJ)": 10.01}}, {"state": "the path's start", "is": "a minimum", "energy_eV": -0.36, "lengths_Å": {"F98–S97": 1.57, "Ni65–F98": 3.59, "O81–S97": 3.72}}, {"state": "intermediate 1", "is": "a minimum", "energy_eV": -0.36, "lengths_Å": {"F98–S97": 1.58, "Ni65–F98": 2.58, "O81–S97": 3.75}, "bonded_neighbours_Å": {"Ni65": "O49 2.05, O93 2.08, O96 2.08, O81 2.08, O84 2.08", "O81": "Ni33 2.05, Ni74 2.07, Ni73 2.07, Ni66 2.07, Ni65 2.08", "S97": "F103 1.57, F99 1.57, F100 1.57, F102 1.57, F98 1.58, F101 1.59", "F98": "S97 1.58"}, "bader_charges_e": {"Ni65": 1.26, "O81": -1.25, "S97": 4.14, "F98": -0.7, "sum over the atoms from the gas": -0.04}, "moments_muB": {"cell": 0.0, "Ni1": 1.6, "Ni2": 1.6, "Ni3": 1.6, "Ni4": 1.6}, "gap_eV": {"r²SCAN+rVV10": 1.73, "HSE06-D3(BJ)": 3.13}, "dipole_e_Å": 0.12}, {"state": "the saddle", "is": "a saddle", "energy_eV": 0.19, "lengths_Å": {"F98–S97": 1.81, "Ni65–F98": 2.08, "O81–S97": 3.57}, "imaginary_wavenumber_per_cm": 387, "bonded_neighbours_Å": {"Ni65": "F98 2.08, O84 2.09, O81 2.09, O96 2.10, O93 2.10, O49 2.10", "O81": "Ni33 1.97, Ni74 2.06, Ni66 2.07, Ni73 2.08, Ni65 2.09", "S97": "F100 1.58, F103 1.58, F102 1.62, F99 1.65, F101 1.80, F98 1.81", "F98": "S97 1.81, Ni65 2.08"}, "bader_charges_e": {"Ni65": 1.31, "O81": -1.19, "S97": 3.25, "F98": -0.59, "sum over the atoms from the gas": -0.53}, "moments_muB": {"cell": 0.0, "Ni1": 1.61, "Ni73": 1.61, "Ni3": 1.6, "Ni2": 1.6}, "gap_eV": {"r²SCAN+rVV10": 0.02, "HSE06-D3(BJ)": 0.28}, "dipole_e_Å": -0.39, "other_bonds_since_the_reactants": "Ni73–F101 formed"}, {"state": "the path's end", "is": "a minimum", "energy_eV": -1.03, "lengths_Å": {"F98–S97": 2.31, "Ni65–F98": 1.88, "O81–S97": 3.32}, "bonded_neighbours_Å": {"Ni65": "F98 1.88, O81 2.10, O96 2.12, O84 2.13, O93 2.14, O49 2.20", "O81": "Ni33 1.89, Ni74 2.06, Ni66 2.08, Ni65 2.10, Ni73 2.12", "S97": "F102 1.57, F100 1.57, F103 1.60, F101 2.05", "F98": "Ni65 1.88"}, "bader_charges_e": {"Ni65": 1.34, "O81": -1.11, "S97": 2.66, "F98": -0.72, "sum over the atoms from the gas": -1.51}, "moments_muB": {"cell": 2.0, "Ni74": 1.67, "Ni73": 1.63, "Ni1": 1.61, "Ni77": 1.61}, "gap_eV": {"r²SCAN+rVV10": 0.14, "HSE06-D3(BJ)": 0.64}, "dipole_e_Å": -1.08, "other_bonds_since_the_reactants": "Ni73–F101 and Ni74–F99 formed, and S97–F99 parted"}]}, "structures": {"about": "Positions in Å of the reacting groups and the atoms that hold them, with the vacuum along +z. The minima and saddles are r²SCAN+rVV10's. The slab is periodic in its plane, so two bonded atoms may be printed a cell apart.", "the path's start": "Ni33 13.20 13.20 8.06; O49 11.73 11.73 8.06; Ni65 11.72 11.73 10.11; Ni66 11.71 14.67 10.10; Ni73 14.65 11.73 10.10; Ni74 14.65 14.67 10.10; O81 13.19 13.20 10.10; O84 13.19 10.26 10.12; O93 10.25 13.20 10.12; O96 10.25 10.26 10.12; S97 12.53 12.55 13.70; F98 12.33 13.90 12.91; F99 13.87 12.28 12.92; F100 12.72 11.21 14.49; F101 11.72 11.77 12.58; F102 11.18 12.82 14.47; F103 13.33 13.32 14.82", "the saddle": "Ni33 13.20 13.20 8.04; O49 11.74 11.74 8.06; Ni65 11.74 11.73 10.16; Ni66 11.71 14.67 10.10; Ni73 14.63 11.74 10.16; Ni74 14.65 14.67 10.10; O81 13.19 13.22 10.00; O84 13.19 10.24 10.06; O93 10.25 13.21 10.10; O96 10.24 10.26 10.10; S97 13.22 12.17 13.41; F98 11.92 11.76 12.23; F99 13.24 13.71 12.85; F100 14.36 12.52 14.45; F101 14.52 11.73 12.25; F102 13.20 10.63 13.91; F103 12.09 12.55 14.45", "the path's end": "Ni33 13.21 13.20 8.03; O49 11.78 11.79 8.05; Ni65 11.72 11.74 10.25; Ni66 11.71 14.66 10.10; Ni73 14.67 11.71 10.21; Ni74 14.62 14.66 10.28; O81 13.19 13.21 9.92; O84 13.19 10.21 10.06; O93 10.22 13.26 10.06; O96 10.24 10.24 10.07; S97 13.61 12.74 13.18; F98 11.72 11.97 12.12; F99 14.45 14.70 12.13; F100 14.88 13.07 14.05; F101 14.87 11.51 12.12; F102 13.29 11.46 14.02; F103 12.67 13.66 14.09"}, "notes_on_the_results": {"doubts": ["The program warned of the lowest product in HSE06-D3(BJ) (dispersion reference change).", "By the path's end, S97–F99 parted too. The search didn't ask for that, and the energies include it.", "One of the potential's lowest adsorbed complexes reacted as DFT relaxed it, by this step or another, so there may be a way with no barrier.", "The total spin changes between the saddle and the path's end. The crossing between the spin states wasn't calculated, and may lie higher or slow the step.", "The single point of the saddle has a force of 0.13 eV/Å, where the run that made its structure had 0.02."]}, "run_times": ["search for the step's paths with the learned potential PET-MAD and D3(BJ) (103 atoms): 2,750 s on 16 vCPUs (AMD EPYC).", "starts for a second search with the learned potential PET-MAD and D3(BJ) (103 atoms): 280 s on 8 vCPUs (Intel Xeon).", "searches for saddles and their ends with a learned potential, and not DFT (103 atoms): 171 s on one shared H100.", "single points on a second search's paths with the learned potential PET-MAD and D3(BJ) (103 atoms): 56 s on 4 vCPUs (Intel Xeon).", "r²SCAN+rVV10 relaxation, with the learned potential PET-MAD choosing the steps, 7 runs (96 to 103 atoms): 204 to 1,750 s each on 16 vCPUs (AMD EPYC, AMD EPYC 9755, Intel Xeon, Intel Xeon 6975P-C).", "r²SCAN+rVV10 single point, with a search for lower electronic states, 11 runs (96 to 103 atoms): 357 to 1,436 s each on 16 vCPUs (AMD EPYC, AMD EPYC 9755, Intel Xeon, Intel Xeon 6975P-C).", "r²SCAN+rVV10 relaxation of a molecule in the DFT code, with the learned potential PET-MAD choosing the steps (7 atoms): 19 s on 8 vCPUs (AMD EPYC).", "r²SCAN+rVV10 single point of a molecule in the DFT code, with a search for lower electronic states (7 atoms): 17 s on 8 vCPUs (AMD EPYC).", "r²SCAN+rVV10 search for saddles and their ends in the DFT code, with the learned potential PET-MAD choosing the steps (103 atoms): 36,362 s on 16 vCPUs (Intel Xeon).", "rev-vdW-DF2 single point, with a search for lower electronic states, 2 runs (96 to 103 atoms): 256 to 1,178 s each on 16 vCPUs (AMD EPYC, AMD EPYC 9755).", "RPBE single point, with a search for lower electronic states, 2 runs (96 to 103 atoms): 367 to 809 s each on 16 vCPUs (AMD EPYC 9755, Intel Xeon).", "HSE06-D3(BJ) single point, with a search for lower electronic states, 2 runs (96 to 103 atoms): 20 to 21 s each on one H100.", "rev-vdW-DF2 single point of a molecule in the DFT code, with a search for lower electronic states (7 atoms): 13 s on 8 vCPUs (AMD EPYC).", "RPBE single point of a molecule in the DFT code, with a search for lower electronic states (7 atoms): 8 s on 8 vCPUs (AMD EPYC).", "HSE06-D3(BJ) single point of a molecule in the DFT code, with a search for lower electronic states (7 atoms): 31 s on 8 vCPUs (AMD EPYC).", "rev-vdW-DF2 single points on 3 structures in the DFT code, with a search for lower electronic states (103 atoms): 1,496 s on 16 vCPUs (AMD EPYC).", "RPBE single points on 3 structures in the DFT code, with a search for lower electronic states (103 atoms): 756 s on 16 vCPUs (AMD EPYC).", "HSE06-D3(BJ) single points on 3 structures in the DFT code, with a search for lower electronic states (103 atoms): 82 s on one H100.", "r²SCAN+rVV10 force constants by finite differences in the DFT code, 4 runs (96 to 103 atoms): 1,907 to 4,666 s each on 16 vCPUs (AMD EPYC, Intel Xeon).", "r²SCAN+rVV10 force constants by finite differences in the DFT code (7 atoms): 94 s on 8 vCPUs (AMD EPYC)."]}